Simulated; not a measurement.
{"formula": "Pd2Cu4Au5", "space_group": "P-1", "property": "electric field gradients and quadrupole couplings", "method": {"name": "r²SCAN", "program": "our DFT code", "known_error": "These runs use's own PAW data, which differ from the ground state's."}, "notes": ["The gradients are for atoms at rest. Vzz is the tensor's principal value of largest size. A coupling is the size of eQVzz/h, for the isotope's tabulated quadrupole moment Q (Stone, IAEA, INDC(NDS)-0833, 2021). A site's number counts its element's sites in the structure's order.", "Spin–orbit coupling is left out, which can move the gradients at and beside Au. In our tests it moved some heavy elements' by next to nothing, and Bi's in Bi₂Se₃ by over half.", "At Pd, Cu1 and Cu2, a coarser mesh of k-points may change the gradient by up to a quarter, or by 0.04 × 10²¹ V/m² where it is small."], "caution": "Some of these results are doubtful; see the notes after them.", "structure": {"cell": {"a": 4.726, "b": 4.863, "c": 7.364, "alpha": 88.19, "beta": 83.76, "gamma": 78.25}, "sites": [["Pd", "2i", 0.0803, 0.8222, 0.6424], ["Cu", "2i", 0.1791, 0.6371, 0.2756], ["Cu", "2i", 0.4536, 0.0954, 0.186], ["Au", "1a", 0, 0, 0], ["Au", "2i", 0.287, 0.4381, 0.9086], ["Au", "2i", 0.3612, 0.2735, 0.5441]], "relaxed_in": "r²SCAN", "starting_structure": "a calculated one from the Alexandria database"}, "values": {"sites": {"Pd": {"Vzz_1e21_V_per_m2": -1.11, "asymmetry": 0.91, "isotope": "105Pd", "quadrupole_coupling_size_MHz": 17.8, "highest_NQR_line_MHz": 4.77}, "Cu1": {"Vzz_1e21_V_per_m2": 0.46, "asymmetry": 0.39, "isotope": "63Cu", "quadrupole_coupling_size_MHz": 2.47, "highest_NQR_line_MHz": 1.27}, "Cu2": {"Vzz_1e21_V_per_m2": -0.84, "asymmetry": 0.91, "isotope": "63Cu", "quadrupole_coupling_size_MHz": 4.47, "highest_NQR_line_MHz": 2.52}, "Au1": {"Vzz_1e21_V_per_m2": 8.77, "asymmetry": 0.77, "Vzz_axis": "at 46° to its shortest bond (to Cu)", "isotope": "197Au", "quadrupole_coupling_size_MHz": 116, "highest_NQR_line_MHz": 63.5}, "Au2": {"Vzz_1e21_V_per_m2": 4.15, "asymmetry": 0.42, "Vzz_axis": "at 86° to its shortest bond (to Cu)", "isotope": "197Au", "quadrupole_coupling_size_MHz": 54.9, "highest_NQR_line_MHz": 28.2}, "Au3": {"Vzz_1e21_V_per_m2": 4.4, "asymmetry": 0.94, "Vzz_axis": "at 13° to its shortest bond (to Cu)", "isotope": "197Au", "quadrupole_coupling_size_MHz": 58.1, "highest_NQR_line_MHz": 33.1}}}, "ground_state": {"method": "r²SCAN", "program": "our DFT code", "energy_above_hull_meV_per_atom": 32, "magnetic_order": "none"}, "notes_on_the_results": {"notes": ["At Au2, a coarser mesh of k-points changes the gradient by 11%.", "At Au3, a coarser mesh of k-points changes the gradient by 7%.", "By Löwdin's projections in our DFT code, Au1's d orbitals hold 9.76 electrons, and dxy + dx²−y² − (dxz + dyz)/2 − dz² is −0.01, with z along the axis of Vzz; Au2's d orbitals hold 9.76 electrons, and dxy + dx²−y² − (dxz + dyz)/2 − dz² is −0.01, with z along the axis of Vzz; Au3's d orbitals hold 9.75 electrons, and dxy + dx²−y² − (dxz + dyz)/2 − dz² is 0.00, with z along the axis of Vzz. These counts move charge from anions to cations, so they compare only between sites with like neighbours, and to about 0.03 electron. A positive imbalance makes Vzz more positive, but uneven p orbitals, which aren't counted, often outweigh it.", "The gradient at Pd is what is left of large parts that cancel. In our repeats of gradients over 0.3 × 10²¹ V/m² that passed our other checks, our DFT code's and VASP's sizes differed by over a quarter at 3 of 36 sites of Pd.", "The gradient at Au1, Au2 and Au3 is less sure than the known error says. Those of linear gold(I) were 11 to 38% too small, and those of square-planar gold(III) up to 1.9 mm/s off, most of all where the measured one is near zero.", "Where the asymmetry is near 1, Vzz's sign and axis say little."]}, "run_times": {"this_property": ["Our DFT code, r²SCAN single point with electric field gradients (11 atoms, 1,248 k-points): 40 s on 16 vCPUs (Intel Xeon).", "Our DFT code, r²SCAN single point with electric field gradients on a coarser k-mesh as a check (11 atoms, 540 k-points): 44 s on 16 vCPUs (Intel Xeon).", "Our DFT code, r²SCAN single point (11 atoms, 540 k-points): 28 s on 16 vCPUs (AMD EPYC).", "Together these used 30 vCPU-minutes."]}}